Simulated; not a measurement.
{"formula": "Hf2Cu3Ag", "space_group": "P4mm", "property": "a calculation that gave no result", "of": {"calculation": "the spins' linear response", "settings": {"transition": "Curie", "functional": "r2SCAN"}}, "method": {"name": "the spins' linear response, for the crystal as relaxed in r²SCAN", "program": "dft"}, "caution": "The crystal's structure or ground state is in some doubt; see the notes after the results.", "structure": {"cell": {"a": 3.314, "c": 8.619}, "sites": [["Hf", "1a", 0, 0, 0], ["Hf", "1b", 0.5, 0.5, 0.4795], ["Cu", "1a", 0, 0, 0.3105], ["Cu", "1a", 0, 0, 0.6485], ["Cu", "1b", 0.5, 0.5, 0.169], ["Ag", "1b", 0.5, 0.5, 0.8056]], "relaxed_in": "r²SCAN", "starting_structure": "a calculated one from the Open Quantum Materials Database"}, "ground_state": {"method": "r²SCAN", "program": "dft", "energy_above_hull_meV_per_atom": 92, "magnetic_order": "ferromagnetic", "kind_of_order_is_decided_in_this_method": false}, "notes_on_the_results": {"notes": ["The calculation in r²SCAN gave no ordering temperature. The order doesn't hold on the finer mesh, since some of its spins turn over, so there are no values.", "The remaining notes are on the crystal's structure and ground state.", "The magnetic order is undecided, since a rougher run with opposed spins, which are slight within the atomic spheres, ended near or below parallel spins and wasn't followed up. DFT often gives a metal weak moments that the real one lacks, so this one's may not be real."]}, "run_times": {"this_calculation": ["r²SCAN single point (6 atoms, 144 k-points, spin-polarised, light settings): 23 s on 4 vCPUs (Intel Xeon).", "r²SCAN single point with exchange couplings (6 atoms, 972 k-points, spin-polarised): 8.8 min on 16 vCPUs (AMD EPYC).", "Together these used 2.4 vCPU-hours."]}}